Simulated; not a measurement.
{"formula": "Rb2Li2NpTe4", "space_group": "C2/m", "property": "altermagnetism and spin splitting", "method": {"name": "r²SCAN+rVV10", "program": "dft", "known_error": "Its classing of a given order agreed with a second analysis for all 137 antiferromagnets in our tests, so it is as sure as the calculated order and structure."}, "notes": ["These values belong to the calculated collinear order, which may well not be the real one, and another order would have others.", "The values leave out spin–orbit coupling.", "The remaining notes are on the crystal's structure and ground state.", "A partly filled 5f shell has several states in r²SCAN, and a calculation can end in one that is up to 0.1 eV per atom above the lowest, with another gap and another ranking of the magnetic orders.", "The moments on neptunium are the spins alone, without the orbital moment, which opposes the spin and is usually as large or larger. The real moments on neptunium, and their order, may be quite different, or they may vanish.", "With moments on an open 5f shell, the gap in r²SCAN+rVV10 was typically one to two thirds of HSE06's in our tests, both without spin–orbit coupling, which may narrow them.", "With spin–orbit coupling a gap in r²SCAN+rVV10 is usually too narrow, so it needn't be nearer the real one than the gap without.", "r²SCAN+rVV10 can choose the wrong magnetic order, or give one to a crystal that really has none."], "values": {"is_altermagnet": false, "largest_spin_moment_within_a_sphere_μB": 3.3}, "structure": {"cell": {"a": 16.539, "b": 4.556, "c": 8.437, "beta": 109.84}, "sites": [["Rb", "4i", 0.1368, 0, 0.5648], ["Li", "4i", 0.3178, 0, 0.0123], ["Np", "2a", 0, 0, 0], ["Te", "4i", 0.1946, 0, 0.1765], ["Te", "4i", 0.4845, 0, 0.2359]], "relaxed_in": "r²SCAN+rVV10", "starting_structure": "a calculated one from the Alexandria database"}, "ground_state": {"method": "r²SCAN+rVV10", "program": "dft", "energy_above_hull_meV_per_atom": 2, "magnetic_order": "antiferromagnetic"}, "notes_on_the_results": {"notes": ["In the calculated order, spins are opposed in all of the Np–Np pairs at 4.56 Å. The real crystal's pattern can be another.", "It isn't an altermagnet, since a translation takes one spin's atoms to the other's, which makes the two spins' bands the same at every k-point. None of the orders that were searched is one."]}}